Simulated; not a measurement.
{"formula": "Ba2Nd2Fe4O11", "space_group": "Cmmm", "property": "band gap", "method": {"name": "HSE06, without phonons or spin–orbit coupling", "program": "our DFT code", "known_error": "In our tests on 44 magnetic insulators of 3d metals, HSE06 missed the measured gap, mostly an edge of absorption, by 0.7 eV on average, and was usually too wide."}, "notes": ["Whether the gap is direct is judged in the zone of the magnetic cell, which is twice as large as the crystal's primitive cell and folds its bands.", "Real 4f levels can lie within the gap, and absorb light below it.", "Excitations within a partly filled d shell can absorb light far below this gap.", "The remaining notes are on the crystal's structure and ground state.", "Nd is calculated as trivalent, with its 4f electrons held in the core, so their moment and levels are left out. Its PAW file is pslibrary's, regenerated with an added f projector that was set by agreement with VASP.", "r²SCAN+U can choose the wrong magnetic order, or give one to a crystal that really has none."], "values": {"band_gap_eV": 3.35, "gap_type": "indirect", "least_direct_gap_eV": 3.64, "sizes_of_the_largest_moments_within_atomic_spheres_μB": {"Fe": 3.9}}, "structure": {"cell": {"a": 7.988, "b": 15.589, "c": 3.906}, "sites": [["Ba", "4e", 0.25, 0.25, 0], ["Nd", "4g", 0.27, 0, 0], ["Fe", "4j", 0, 0.125, 0.5], ["Fe", "4j", 0, 0.3761, 0.5], ["O", "2c", 0.5, 0, 0.5], ["O", "4i", 0, 0.0922, 0], ["O", "4i", 0, 0.3817, 0], ["O", "4j", 0, 0.2473, 0.5], ["O", "8q", 0.2411, 0.1055, 0.5]], "relaxed_in": "r²SCAN+U (U = 2.5 eV on Fe)", "starting_structure": "a calculated one from the Materials Project"}, "ground_state": {"method": "r²SCAN+U", "program": "our DFT code", "energy_above_hull_meV_per_atom": 2, "band_gap_eV": 2.33, "magnetic_order_without_4f_moments": "antiferromagnetic"}, "run_times": {"this_property": ["Our DFT code, HSE06 single point with band energies (38 atoms, 16 k-points, bands at 5 k-points, spin-polarised): 8.1 min on 32 vCPUs (AMD EPYC)."]}}